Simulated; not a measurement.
{"material": "amorphous SiO₂/largely crystalline HfO₂ with an oxide layer of 50% Ba and 50% Th", "family": "dipole layers between amorphous silica and largely crystalline hafnia", "design": {"dopant": "Ba", "codopant": "Th", "share": 50}, "added_cations_1e14_per_cm2": {"Ba": 3.63, "Th": 3.63}, "method": "Learned potentials made this structure. NEP89 quenched the two films, and PET-MAD relaxed them, and then, with every mass set to 25 u, melted the middle of the stack at 5000 K, held it at 3200 K for 4.5 ps, cooled it to 1400 K in 9 ps and then to 100 K, and relaxed it. r²SCAN at 500 eV (PAW, Γ point, dipole correction) then relaxed it for up to 12 steps, towards 0.12 eV/Å. Atoms tagged 0 stayed where the potentials put them, and those tagged 2 moved as one body. The undoped stacks' and crystalline oxides' values were calculated beforehand in the DFT code, with the same PAW files. A threshold shift is the vacuum step of a blank, which is the same stack with a layer of HfO₂, less this stack's.", "check_against_measurements": "This method missed its check: for six elements, differences between mean shifts were 0.32 V off, where 0.25 was allowed and predicting no change gives 0.44. That supports a large change's direction, and not its size. The other quantities are unchecked. No measured shift was compared for Ba. No measured shift was compared for Th.", "limits": "There is no silicon channel, gate metal or fixed charge, and the layer was put at the interface by hand. The potentials have no explicit long-range electrostatics. PET-MAD's energies favour large dipoles more than r²SCAN's do, so it probably exaggerates differences between layers. The slab's free faces can set its gap. The melt's height is fixed by an assumed volume for each oxide, which the added thickness mostly repeats.", "note": "This is one small glass. Its step scatters from glass to glass by 0.6 to 1.2 V, depending on the layer, so only the mean of many is a prediction. A state's shares are as the DFT code divides it among the atoms, and another division would give other shares.", "zero_of_the_shifts": "The blank only adds HfO₂ to HfO₂, which should shift nothing, yet its vacuum step lies 0.26 ± 0.05 V from that of the stack with no layer, for an unknown cause. So the zero of these shifts is unsure by about that much, and those from the blank were mostly more negative than the measured ones.", "threshold_shift_of_all_cells_V": {"mean": -1.018, "standard_error": 0.074, "cells": 128, "mean_from_the_stack_with_no_layer": -0.753}, "r2SCAN": {"vacuum_step_hafnia_less_silica_eV": -1.23, "slab_gap_eV": 3.756, "highest_filled_state_shares": {"Si": 0.02, "O": 0.93, "Hf": 0.0, "Th": 0.02, "Ba": 0.03}, "lowest_empty_state_shares": {"Si": 0.0, "O": 0.39, "Hf": 0.61, "Th": 0.0, "Ba": 0.0}, "threshold_shift_V": -0.297, "largest_force_left_eV_per_angstrom": 0.074, "dopants": {"Ba": {"effective_coordination_number": 5.0, "oxygen_bond_angstrom": 2.665, "share_of_its_oxygens_on_Si": 0.74, "share_of_its_oxygens_on_Hf": 0.21}, "Th": {"effective_coordination_number": 5.53, "oxygen_bond_angstrom": 2.333, "share_of_its_oxygens_on_Si": 0.43, "share_of_its_oxygens_on_Hf": 0.62}}, "Si_O_Si_bridges": 41, "oxygens_on_one_Si": 14, "O_O_bonds": 0}, "structure_from_the_learned_potentials": {"cell_angstrom": [10.5, 10.5, 30.0], "elements": "Si Si O O Si O Si O Si Si O O O O O O Si O O Si O O Si O O O O O Si O O O O Si O O Si Si O O Si O Si Si O O Si Si O O O O O O Si O O O O O O O Si O O Si O Si Si O O Si O O O Hf Hf O Hf Hf O Hf Hf O O O O O O Hf O O O O O O O O O Hf Hf O O O Hf Hf O O O Hf O O O O Hf O Hf O O Hf Hf O Hf Hf Hf Hf O O O O O Hf O Hf O O O O O Hf O O O Hf O O O Th O Th Th O O Ba O Ba O O O O Ba Ba O Th", "tags": "10101111000111100010000110110000000110011110001110101001110001100001000111221222111212212211122122212112111212222121112212112121112222112121112211111111111111111111", "positions_angstrom": [[1.101, 3.529, 12.177], [3.743, 7.962, 6.307], [1.401, 7.386, 13.715], [6.683, 7.696, 8.202], [1.662, 5.788, 13.877], [1.15, 7.713, 9.683], [4.996, 1.935, 13.943], [2.731, 5.63, 9.384], [7.82, 4.75, 7.36], [2.595, 2.684, 7.636], [5.491, 1.182, 6.473], [2.895, 9.697, 17.611], [7.819, 4.598, 11.84], [2.507, 7.391, 16.512], [5.695, 9.942, 10.756], [7.615, 5.301, 8.878], [2.109, 6.927, 8.616], [10.08, 1.79, 8.473], [6.53, 6.616, 10.683], [6.416, 6.373, 9.086], [4.412, 10.348, 8.435], [3.906, 3.559, 7.955], [4.159, 0.345, 6.899], [5.2, 2.895, 12.603], [7.758, 6.914, 12.868], [9.396, 4.462, 7.196], [4.211, 9.334, 15.472], [4.203, 1.472, 10.571], [6.806, 7.455, 6.59], [1.114, 6.364, 7.484], [6.284, 1.548, 8.97], [2.072, 2.208, 9.072], [2.573, 7.153, 5.455], [4.028, 4.717, 9.076], [5.128, 5.672, 8.423], [0.253, 3.14, 10.807], [10.003, 7.912, 9.756], [6.64, 1.864, 7.404], [7.368, 5.939, 6.334], [2.641, 3.147, 11.831], [10.26, 10.354, 11.638], [0.909, 5.104, 12.548], [0.561, 8.739, 14.164], [9.496, 8.738, 6.662], [3.752, 9.564, 6.007], [1.523, 3.654, 6.963], [2.807, 8.919, 16.157], [0.615, 1.958, 9.731], [4.596, 4.162, 10.49], [0.493, 5.216, 5.267], [9.577, 8.589, 14.64], [6.892, 3.44, 7.127], [9.078, 0.711, 12.234], [9.544, 8.254, 8.223], [1.056, 6.641, 5.892], [9.244, 6.676, 10.502], [9.618, 9.157, 10.719], [0.788, 0.616, 10.623], [3.296, 7.754, 7.871], [2.926, 1.389, 6.746], [8.011, 1.134, 7.007], [0.71, 9.654, 12.773], [4.128, 2.859, 11.351], [10.473, 7.84, 5.71], [5.292, 7.533, 5.974], [9.605, 1.288, 6.979], [10.063, 10.273, 6.597], [5.236, 0.507, 9.697], [0.107, 3.94, 6.259], [7.954, 8.522, 6.12], [10.096, 2.412, 5.87], [8.021, 6.137, 11.48], [3.309, 9.486, 20.578], [5.834, 9.357, 21.06], [1.88, 4.087, 22.916], [8.599, 0.586, 24.298], [6.932, 2.355, 19.158], [4.598, 7.591, 22.723], [3.353, 0.588, 24.308], [6.014, 2.337, 23.197], [6.176, 5.292, 15.04], [1.83, 9.08, 19.233], [1.824, 2.444, 18.731], [9.85, 4.09, 22.712], [6.864, 9.616, 17.273], [9.849, 0.589, 22.716], [4.649, 2.341, 24.674], [3.227, 2.083, 20.429], [4.598, 0.592, 22.72], [0.766, 5.838, 23.198], [8.252, 7.554, 18.895], [5.808, 7.633, 19.162], [0.208, 2.375, 21.015], [9.847, 7.589, 22.713], [1.879, 7.59, 22.918], [5.021, 7.763, 13.094], [9.897, 2.34, 24.672], [7.457, 9.339, 24.722], [7.456, 5.834, 24.727], [7.128, 9.284, 19.251], [6.013, 9.338, 23.2], [0.41, 4.141, 18.884], [6.551, 2.449, 17.198], [2.206, 2.338, 24.733], [9.716, 7.556, 20.48], [9.939, 0.483, 20.558], [3.519, 1.298, 13.932], [2.207, 9.338, 24.732], [8.644, 9.313, 20.666], [3.351, 7.588, 24.309], [7.128, 0.588, 22.906], [4.599, 4.095, 22.722], [1.878, 0.588, 22.919], [1.024, 2.697, 16.916], [0.766, 2.338, 23.201], [5.801, 2.334, 21.022], [7.016, 5.85, 19.407], [5.428, 5.8, 20.99], [9.898, 9.334, 24.672], [8.602, 7.584, 24.299], [9.892, 4.285, 20.568], [7.455, 2.335, 24.721], [4.491, 0.586, 20.681], [4.472, 7.701, 20.598], [0.765, 9.337, 23.201], [5.568, 4.278, 16.704], [7.129, 4.088, 22.907], [2.829, 4.318, 19.399], [8.329, 0.935, 19.41], [3.4, 1.935, 17.489], [7.125, 7.586, 22.914], [3.351, 4.088, 24.308], [9.897, 5.835, 24.669], [8.602, 4.085, 24.297], [0.535, 5.913, 21.087], [0.621, 9.255, 21.027], [4.648, 5.839, 24.684], [1.602, 9.491, 15.194], [2.205, 5.838, 24.728], [4.326, 3.911, 20.562], [0.441, 7.699, 18.809], [8.122, 3.837, 19.644], [4.65, 9.34, 24.678], [6.011, 5.836, 23.205], [7.028, 5.474, 17.482], [3.211, 5.294, 13.736], [0.944, 0.548, 19.151], [2.373, 3.044, 15.358], [3.602, 4.699, 16.788], [1.843, 5.782, 17.828], [5.144, 0.512, 16.694], [5.555, 4.078, 19.008], [0.708, 2.727, 13.518], [7.224, 9.382, 12.661], [5.633, 0.547, 19.043], [3.422, 9.584, 12.531], [8.51, 5.938, 20.804], [6.197, 0.919, 14.231], [4.873, 2.912, 15.24], [2.952, 7.238, 19.427], [8.531, 2.824, 13.466], [7.83, 7.42, 16.017], [1.149, 5.151, 15.296], [5.408, 5.771, 13.05]]}, "structure_after_r2SCAN": {"cell_angstrom": [10.5, 10.5, 30.0], "elements": "Si Si O O Si O Si O Si Si O O O O O O Si O O Si O O Si O O O O O Si O O O O Si O O Si Si O O Si O Si Si O O Si Si O O O O O O Si O O O O O O O Si O O Si O Si Si O O Si O O O Hf Hf O Hf Hf O Hf Hf O O O O O O Hf O O O O O O O O O Hf Hf O O O Hf Hf O O O Hf O O O O Hf O Hf O O Hf Hf O Hf Hf Hf Hf O O O O O Hf O Hf O O O O O Hf O O O Hf O O O Th O Th Th O O Ba O Ba O O O O Ba Ba O Th", "tags": "10101111000111100010000110110000000110011110001110101001110001100001000111221222111212212211122122212112111212222121112212112121112222112121112211111111111111111111", "positions_angstrom": [[1.117, 3.541, 12.121], [3.743, 7.962, 6.307], [1.473, 7.4, 13.608], [6.683, 7.696, 8.202], [1.728, 5.805, 13.783], [1.17, 7.736, 9.674], [5.071, 1.905, 13.832], [2.732, 5.631, 9.388], [7.82, 4.75, 7.36], [2.595, 2.684, 7.636], [5.491, 1.182, 6.473], [3.008, 9.692, 17.461], [7.852, 4.554, 11.76], [2.62, 7.382, 16.336], [5.715, 9.934, 10.729], [7.615, 5.301, 8.878], [2.109, 6.927, 8.616], [10.08, 1.79, 8.473], [6.577, 6.628, 10.674], [6.416, 6.373, 9.086], [4.412, 10.348, 8.435], [3.906, 3.559, 7.955], [4.159, 0.345, 6.899], [5.26, 2.88, 12.513], [7.85, 6.858, 12.848], [9.396, 4.462, 7.196], [4.311, 9.318, 15.314], [4.194, 1.458, 10.537], [6.806, 7.455, 6.59], [1.114, 6.364, 7.484], [6.284, 1.548, 8.97], [2.072, 2.208, 9.072], [2.573, 7.153, 5.455], [4.028, 4.717, 9.076], [5.128, 5.672, 8.423], [0.255, 3.144, 10.772], [10.022, 7.908, 9.747], [6.64, 1.864, 7.404], [7.368, 5.939, 6.334], [2.661, 3.153, 11.792], [10.288, 10.349, 11.603], [0.945, 5.119, 12.474], [0.636, 8.746, 14.083], [9.496, 8.738, 6.662], [3.752, 9.564, 6.007], [1.523, 3.654, 6.963], [2.916, 8.91, 16.014], [0.617, 1.952, 9.717], [4.616, 4.152, 10.468], [0.493, 5.216, 5.267], [9.66, 8.597, 14.572], [6.892, 3.44, 7.127], [9.118, 0.715, 12.205], [9.544, 8.254, 8.223], [1.056, 6.641, 5.892], [9.292, 6.646, 10.461], [9.62, 9.144, 10.71], [0.801, 0.597, 10.572], [3.296, 7.754, 7.871], [2.926, 1.389, 6.746], [8.011, 1.134, 7.007], [0.773, 9.661, 12.701], [4.14, 2.844, 11.313], [10.473, 7.84, 5.71], [5.292, 7.533, 5.974], [9.605, 1.288, 6.979], [10.063, 10.273, 6.597], [5.243, 0.503, 9.685], [0.107, 3.94, 6.259], [7.954, 8.522, 6.12], [10.096, 2.412, 5.87], [8.087, 6.096, 11.45], [3.391, 9.485, 20.39], [5.915, 9.353, 20.87], [1.936, 4.087, 22.72], [8.656, 0.586, 24.102], [7.018, 2.35, 18.988], [4.654, 7.591, 22.527], [3.409, 0.588, 24.112], [6.07, 2.337, 23.002], [6.261, 5.213, 14.901], [1.91, 9.08, 19.058], [1.896, 2.428, 18.558], [9.907, 4.09, 22.516], [6.959, 9.608, 17.093], [9.906, 0.588, 22.52], [4.705, 2.341, 24.478], [3.309, 2.066, 20.245], [4.655, 0.591, 22.524], [0.823, 5.838, 23.002], [8.328, 7.538, 18.716], [5.879, 7.635, 18.956], [0.291, 2.372, 20.826], [9.904, 7.589, 22.517], [1.935, 7.59, 22.722], [5.112, 7.756, 12.995], [9.953, 2.34, 24.476], [7.513, 9.339, 24.526], [7.513, 5.834, 24.531], [7.216, 9.278, 19.059], [6.07, 9.338, 23.004], [0.467, 4.149, 18.696], [6.647, 2.435, 17.037], [2.263, 2.338, 24.537], [9.793, 7.55, 20.284], [10.021, 0.483, 20.359], [3.598, 1.269, 13.805], [2.264, 9.338, 24.536], [8.732, 9.312, 20.467], [3.408, 7.588, 24.114], [7.185, 0.588, 22.71], [4.655, 4.095, 22.526], [1.935, 0.588, 22.724], [1.081, 2.645, 16.759], [0.822, 2.337, 23.006], [5.876, 2.328, 20.837], [7.1, 5.845, 19.23], [5.508, 5.798, 20.8], [9.954, 9.334, 24.476], [8.659, 7.584, 24.103], [9.963, 4.28, 20.373], [7.512, 2.335, 24.525], [4.57, 0.58, 20.487], [4.558, 7.699, 20.398], [0.822, 9.337, 23.005], [5.631, 4.246, 16.566], [7.185, 4.088, 22.712], [2.892, 4.302, 19.229], [8.414, 0.941, 19.238], [3.483, 1.923, 17.339], [7.182, 7.586, 22.718], [3.408, 4.088, 24.113], [9.954, 5.835, 24.473], [8.658, 4.085, 24.101], [0.607, 5.912, 20.894], [0.699, 9.249, 20.839], [4.705, 5.838, 24.488], [1.692, 9.505, 15.09], [2.262, 5.838, 24.533], [4.395, 3.901, 20.37], [0.529, 7.694, 18.618], [8.188, 3.844, 19.471], [4.707, 9.34, 24.482], [6.068, 5.835, 23.009], [7.119, 5.444, 17.322], [3.269, 5.305, 13.615], [1.021, 0.532, 18.965], [2.437, 3.031, 15.214], [3.666, 4.68, 16.632], [1.925, 5.793, 17.689], [5.236, 0.498, 16.546], [5.617, 4.062, 18.822], [0.738, 2.734, 13.457], [7.294, 9.338, 12.58], [5.729, 0.54, 18.86], [3.477, 9.529, 12.453], [8.585, 5.938, 20.63], [6.29, 0.918, 14.118], [4.933, 2.877, 15.122], [3.032, 7.239, 19.25], [8.555, 2.811, 13.444], [7.849, 7.381, 15.818], [1.215, 5.165, 15.195], [5.468, 5.754, 12.952]]}, "run_times": ["melt and quench of 2 cells with the learned potential PET-MAD, 64 runs (164 atoms): 2,105 to 6,146 s each on 4 vCPUs (AMD EPYC, Intel Xeon).", "r²SCAN relaxation, 128 runs (164 atoms): 163 to 2,644 s each on 16 vCPUs (AMD EPYC, Intel Xeon).", "HSE06 single point, 4 runs (164 atoms): 470 to 730 s each on 16 vCPUs (AMD EPYC, Intel Xeon)."]}